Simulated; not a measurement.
{"formula": "Ag4Zn6F19", "space_group": "C2", "property": "magnetic moments under pressure", "method": {"name": "r²SCAN, from cells of slightly less and more volume with the shape and atoms relaxed, at 0 K", "program": "dft", "known_error": "In our tests of r²SCAN on three strongly magnetic metals, the net moment's fall with pressure was within 12% of the measured one in two of them, but three times too small in YFe₂, and in 29 crystals whose d ln m/d ln V was 1 or more, another meta-GGA found no magnetic order in half, and typically differed by a factor of two in the rest."}, "notes": ["The remaining notes are on the crystal's structure and ground state.", "Without a U, r²SCAN can turn an insulating oxide or halide with moments into a metal.", "r²SCAN can give a metal moments that are too large, or that the real one lacks, and can choose the wrong order."], "caution": "Some of these results are doubtful; see the notes after them.", "structure": {"cell": {"a": 12.798, "b": 9.151, "c": 9.109, "beta": 133.48}, "sites": [["Ag", "4c", 0.1452, 0, 0.5026], ["Ag", "4c", 0.1593, 0.2489, 0.8167], ["Zn", "2a", 0, 0.3138, 0], ["Zn", "2a", 0, 0.9641, 0], ["Zn", "4c", 0.0077, 0.637, 0.178], ["Zn", "4c", 0.1923, 0.6328, 0.6891], ["F", "2b", 0, 0.2048, 0.5], ["F", "2b", 0, 0.5591, 0.5], ["F", "2b", 0, 0.8976, 0.5], ["F", "4c", 0.0123, 0.1383, 0.865], ["F", "4c", 0.0355, 0.4279, 0.851], ["F", "4c", 0.0482, 0.8497, 0.2273], ["F", "4c", 0.1481, 0.6353, 0.1396], ["F", "4c", 0.1658, 0.698, 0.8692], ["F", "4c", 0.1964, 0.5983, 0.4745], ["F", "4c", 0.2107, 0.3165, 0.2522], ["F", "4c", 0.213, 0.9508, 0.1674]], "relaxed_in": "r²SCAN", "starting_structure": "a calculated one from the Alexandria database"}, "values": {"log_moment_slope_with_log_volume": -0.01, "hydrostatic_bulk_modulus_GPa": 67.2}, "ground_state": {"method": "r²SCAN", "program": "dft", "energy_above_hull_meV_per_atom": 87, "magnetic_order": "ferromagnetic"}, "notes_on_the_results": {"notes": ["With 2% less and more volume (steps of 0.02 in ln V), and the shape and atoms relaxed, in the same magnetic order, the pressure changes by +1.41 and −1.28 GPa, which is a bulk modulus of 67.2 GPa. Each 1% of volume changes a by 0.26%, b by 0.46% and c by 0.26%, and the angles too.", "The integral of the spin density's size, which is 0.11 μB per atom, changes by +0.01% when squeezed and by −0.02% when stretched, so d ln m/d ln V is −0.01. The net moment doesn't change.", "Its elastic constants didn't settle whether the structure is mechanically stable, and these results are for it with its symmetry kept.", "The remaining notes are on the crystal's structure and ground state.", "The crystal's relaxation began in space group I23 with 29 atoms in the primitive cell, and didn't keep that symmetry.", "The ground state's Fermi level lies about 0.6 eV below a gap of about 2.5 eV, with 3 holes between them for every 29 atoms."]}, "run_times": {"this_property": ["r²SCAN relaxation in a fixed cell, 7 runs (116 atoms, 64 k-points, spin-polarised): from 4.6 min (2 steps) to 25 min (7 steps) on 32 vCPUs, summing to 1.8 h."]}}